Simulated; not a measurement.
{"formula": "NbFeNi2", "space_group": "I4/mmm", "property": "relaxed structure and formation energy", "method": {"name": "r²SCAN", "program": "dft", "known_error": "On magnetic metals in our tests, it missed measured formation enthalpies by 0.08 eV per atom and volumes by 2% on average. Its competing phases and elements may have used any of our builds. Put on one zero, their energies agreed within 0.13 meV per atom in nine of ten, but about one magnetic run in fifty ended in another state."}, "notes": ["A learned potential took the relaxation's first steps, and DFT finished it. No distortion of lower symmetry was looked for, except any that an order of spins or orbitals brings, so the crystal may be unstable against one.", "The hull is built from a list of measured and predicted phases of these elements, in the same method. Most of those were relaxed by a learned potential and then loosely by DFT, which in a few left the potential's cell as it was.", "In our tests the cohesive energies of 22 transition metals missed by 0.4 eV per atom on average, and a compound carries its elements' errors in proportion.", "The states at the Fermi level are averaged over about 0.1 eV.", "The formation energy is relative to bcc Nb, ferromagnetic bcc Fe and ferromagnetic fcc Ni.", "Our list of phases has no other structure of this formula, so none was compared.", "r²SCAN puts the magnetic metals Cr, Fe and Co too low in energy beside many of their compounds, so one that has been made can seem unstable, most of all where that element is among its competing phases. In our tests, the formation energies of CoSb, Co₂P, Zr₂Co, HfCo₂, FeGe, FeSi and Cr₃Si lay about 0.1 to 0.2 eV per atom above measured ones, but those of Pt's alloys with Cr or Fe (CrPt₃, FePt, FePt₃ and Fe₃Pt) lay about as far below.", "r²SCAN can give a metal moments that are too large, or that the real one lacks, and can choose the wrong order."], "values": {"formation_energy_eV_per_atom": -0.128, "energy_above_hull_meV_per_atom": 70, "cohesive_energy_eV_per_atom": 5.23, "band_gap_eV": 0.0, "states_at_fermi_level_per_eV_per_atom": 0.61, "unenhanced_sommerfeld_coefficient_mJ_per_K2_per_mol_of_atoms": 1.44, "density_g_per_cm3": 8.88, "volume_Å3_per_atom": 12.44, "magnetic_order": "ferromagnetic", "kind_of_order_is_decided_in_this_method": true, "net_moment_μB_per_formula_unit": 2.2, "dimensions_of_bonding": 3, "is_polar": false, "nearest_neighbours_Å": {"Nb–Fe": 2.58, "Ni–Ni": 2.58}, "neighbours": {"Nb": "4 Fe at 2.58 Å and 8 Ni at 2.61 Å [cuboctahedron]", "Fe": "4 Nb at 2.58 Å and 8 Ni at 2.61 Å [cuboctahedron]", "Ni": "4 Ni at 2.58 Å, 4 Nb at 2.61 Å and 4 Fe at 2.61 Å [cuboctahedron]"}, "shortest_distances_of_other_pairs_Å": {"Nb–Nb": 3.65, "Fe–Fe": 3.65}, "lowest_mixture_of_other_formulas": [{"formula": "NbNi3", "space_group": "Pmmn", "share_of_atoms": 0.502, "formation_energy_eV_per_atom": -0.281, "structure_is_from": "the Materials Project"}, {"formula": "Fe15Ni", "space_group": "Pm-3m", "share_of_atoms": 0.267, "formation_energy_eV_per_atom": -0.029, "structure_is_by_analogy": true}, {"formula": "Nb7Ni6", "space_group": "R-3m", "share_of_atoms": 0.231, "formation_energy_eV_per_atom": -0.21, "structure_is_from": "the Materials Project"}], "energy_above_that_mixture_meV_per_atom": 70}, "structure": {"cell": {"a": 3.651, "c": 7.463}, "sites": [["Nb", "2a", 0, 0, 0], ["Fe", "2b", 0, 0, 0.5], ["Ni", "4d", 0, 0.5, 0.25]], "relaxed_in": "r²SCAN", "before_relaxation": {"source": "a calculated one from the Alexandria database", "space_group": "I4/mmm", "cell": {"a": 3.651, "c": 7.579}, "sites": [["Nb", "2a", 0, 0, 0], ["Fe", "2b", 0, 0, 0.5], ["Ni", "4d", 0, 0.5, 0.25]]}}, "run_times": {"relaxation_and_ground_state": ["The learned potential PET-OMat, first guess at the structure, which DFT may not use (4 atoms): 8 s on 4 vCPUs (Intel Xeon).", "r²SCAN single point, 2 runs (4 atoms, spin-polarised): 10 s (200 k-points) and 18 s (864 k-points, light settings) on 4 vCPUs (AMD EPYC).", "r²SCAN relaxation (4 atoms, 800 k-points, spin-polarised, 5 steps): 15 s on 4 vCPUs (AMD EPYC).", "r²SCAN relaxation, 4 runs (spin-polarised): from 14 s (4 atoms, 4,500 k-points, 4 steps) to 28 s (16 atoms, 196 k-points, 5 steps) on 16 vCPUs (AMD EPYC), summing to 81 s.", "r²SCAN single point, 8 runs: from 7 s (4 atoms, 864 k-points, light settings) to 32 s (8 atoms, 968 k-points, spin-polarised) on 4 vCPUs (AMD EPYC), summing to 2.0 min.", "r²SCAN single point, 5 runs (spin-polarised): from 9 s (16 atoms, 256 k-points, light settings) to 32 s (16 atoms, 484 k-points) on 16 vCPUs (AMD EPYC), summing to 86 s.", "r²SCAN single point with band energies (4 atoms, 4,500 k-points, bands at 336 k-points, spin-polarised): 10 s on 16 vCPUs (AMD EPYC).", "Together these used 59 vCPU-minutes."]}}